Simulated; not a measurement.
{"material": "TaGe₂ on diamond(110)", "family": "contacts to diamond", "design": {"semiconductor": "diamond", "face": "(110)", "contact": "TaGe2", "termination": null}, "name": "TaGe₂ on diamond(110)", "semiconductor": "diamond", "semiconductor_face": "(110)", "contact": "TaGe2", "contact_structure": "CrSi₂ type", "contact_space_group": "P6_222", "spin": "none, so any magnetic order is left out", "terminating_element": null, "segregated_element": null, "method": "Periodic cells of alternating semiconductor and contact, each with two interfaces and its own orientation of the contact, which takes the strain. The learned potential PET-MAD chose each cell's endings and arrangement. Our DFT code then relaxed all but the semiconductor's middle in r²SCAN (PAW, 480 eV). A barrier joins r²SCAN's Fermi level to the bulk's HSE06 band edges through the electrostatic potential in that middle, with spin–orbit coupling in the valence edge. It and the interface energy are means of the cell's two interfaces. The interface energy is against the bulk semiconductor and the strained contact, whose strain energy is the learned potential's, at the chemical potentials given, which are in the middle of any range that is left free, and against the pure element for any added atoms. That with no reservoir has each cell at the potentials that favour it least, of those that the two crystals allow. A relaxation has settled once its forces are under 0.12 eV/Å and the next step promises under 0.03 eV, or once they are under 0.35 eV/Å and two steps have gained under 0.03 eV.", "check_against_measurements": {"summary": "This method failed its comparison with measurements on such contacts. Against published hole barriers of 38 contacts on bare or terminated diamond, it was 0.62 eV off (root mean square), and 0.31 eV too high on average. The difference between two contacts or terminations was 0.66 eV off, which ties with the 0.67 eV of predicting none. Compounds and interface energies are unchecked. That comparison came before terminated faces were made to keep their order, and a rerun of most of those cases was no better. The calculated gap is 5.30 eV, against a measured 5.47 (as quoted by Baumann and Nemanich, Journal of Applied Physics 83, 2072, 1998). So these values are this method's, and aren't known to be a real contact's.", "properties": {}}, "notes": ["with one cell, the barrier is that of the arrangement found, and another search could give a different one", "every interface is clean and at 0 K; the search lets the outer 3 to 4 Å of each crystal mix, which for a reactive metal can take up most or all of the contact, as that may be only 11 Å thick", "the search is short and can miss the lowest arrangement, and the barriers have no image lowering or band bending", "the k-mesh is shifted to leave out the zone's centre, so states at a band's very edge aren't sampled; a negative barrier means that the Fermi level lies in the band, and its size is rough", "VASP supplied the band edges' small steps from the k-mesh to the true extrema, and the spin–orbit shift"], "electron_barrier_eV": 4.28, "hole_barrier_eV": 1.02, "hse06_band_gap_eV": 5.3, "interface_energy_J_per_m2": 3.51, "interface_energy_with_no_reservoir_J_per_m2": 3.67, "values_are": "means over the cells", "cells_without_a_result": 0, "barrier_standard_error_eV": 0.14, "barrier_standard_error_is": "from the 0.14 eV by which such a contact's cells usually scatter", "chemical_potentials_against_the_elements_eV": {"C": 0.0, "Ta": -0.3, "Ge": -0.15}, "cells": [{"contact_face": "(10-10)", "contact_strains_percent": [5.6, 1.3], "area_angstrom2": 35.9, "formula": "C96Ge19Ta12", "electron_barrier_eV": 4.28, "hole_barrier_eV": 1.02, "interface_energy_J_per_m2": 3.51, "k_mesh": [6, 4, 1], "largest_force_eV_per_angstrom": 0.295, "relaxation_settled": true, "thickest_mixed_layer_angstrom": 0.0, "contact_atoms": 31, "contact_atoms_over_3.6_angstrom_from_the_semiconductors": 19, "structure_from_the_learned_potential": {"lattice_angstrom": [[5.035, 0.0, 0.0], [0.0, 7.121, 0.0], [-0.765, -1.994, 30.276]], "species": ["Ge", "Ge", "Ta", "Ge", "Ge", "Ta", "Ge", "Ta", "Ta", "C", "C", "C", "C", "C", "C", "C", "C", "C", "C", "C", "C", "C", "C", "C", "C", "C", "C", "C", "C", "C", "C", "C", "C", "C", "C", "C", "C", "C", "C", "C", "C", "C", "C", "C", "C", "C", "C", "C", "C", "C", "C", "C", "C", "C", "C", "C", "C", "C", "C", "C", "C", "C", "C", "C", "C", "C", "C", "C", "C", "C", "C", "C", "C", "C", "C", "C", "C", "C", "C", "C", "C", "C", "C", "C", "C", "C", "C", "C", "C", "C", "C", "C", "C", "C", "C", "C", "C", "C", "C", "C", "C", "C", "C", "C", "C", "Ge", "Ta", "Ta", "Ge", "Ge", "Ge", "Ta", "Ge", "Ge", "Ge", "Ta", "Ta", "Ge", "Ge", "Ge", "Ta", "Ge", "Ge", "Ge", "Ta", "Ta", "Ge"], "cartesian_positions_angstrom": [[3.816, 5.709, -11.672], [1.401, 3.236, -11.526], [0.065, 0.948, -10.994], [1.35, 5.629, -10.415], [3.821, 3.37, -10.123], [3.754, 5.736, -8.87], [3.538, 1.223, -8.828], [1.33, 3.484, -8.598], [1.176, 0.106, -8.484], [3.767, 1.912, -6.954], [1.246, 5.27, -6.934], [2.502, 6.155, -6.925], [1.243, 1.824, -6.92], [-0.019, 6.155, -6.915], [0.018, 2.711, -6.899], [2.48, 2.714, -6.87], [3.762, 5.323, -6.847], [3.764, 0.895, -5.722], [2.509, 0.008, -5.701], [5.016, 0.004, -5.686], [1.246, 0.877, -5.679], [-0.008, 3.57, -5.643], [3.76, 4.431, -5.646], [1.24, 4.445, -5.643], [2.495, 3.574, -5.635], [5.031, 6.237, -4.409], [2.515, 6.238, -4.422], [3.765, 1.777, -4.423], [1.254, 5.348, -4.408], [1.248, 1.773, -4.407], [-0.009, 2.666, -4.403], [3.775, 5.347, -4.403], [2.504, 2.67, -4.402], [0.0, 0.0, -3.147], [3.777, 4.451, -3.147], [0.0, 3.561, -3.147], [3.777, 0.89, -3.147], [2.518, 0.0, -3.147], [1.259, 4.451, -3.147], [2.518, 3.561, -3.147], [1.259, 0.89, -3.147], [1.259, 1.78, -1.888], [0.0, 6.231, -1.888], [1.259, 5.341, -1.888], [0.0, 2.67, -1.888], [3.777, 1.78, -1.888], [2.518, 6.231, -1.888], [3.777, 5.341, -1.888], [2.518, 2.67, -1.888], [2.518, 3.561, -0.629], [1.259, 0.89, -0.629], [2.518, 0.0, -0.629], [1.259, 4.451, -0.629], [0.0, 3.561, -0.629], [3.777, 0.89, -0.629], [0.0, 0.0, -0.629], [3.777, 4.451, -0.629], [3.777, 5.341, 0.629], [2.518, 2.67, 0.629], [3.777, 1.78, 0.629], [2.518, 6.231, 0.629], [1.259, 5.341, 0.629], [0.0, 2.67, 0.629], [1.259, 1.78, 0.629], [0.0, 6.231, 0.629], [0.0, 0.0, 1.888], [3.777, 4.451, 1.888], [0.0, 3.561, 1.888], [3.777, 0.89, 1.888], [2.518, 0.0, 1.888], [1.259, 4.451, 1.888], [2.518, 3.561, 1.888], [1.259, 0.89, 1.888], [1.259, 1.78, 3.147], [0.0, 6.231, 3.147], [1.259, 5.341, 3.147], [0.0, 2.67, 3.147], [3.777, 1.78, 3.147], [2.518, 6.231, 3.147], [3.777, 5.341, 3.147], [2.518, 2.67, 3.147], [5.025, 0.004, 4.401], [3.764, 0.893, 4.395], [3.775, 4.446, 4.407], [2.51, 0.002, 4.404], [5.038, 3.559, 4.404], [1.251, 0.885, 4.413], [1.26, 4.452, 4.408], [2.514, 3.561, 4.419], [3.761, 1.802, 5.639], [3.775, 5.333, 5.665], [5.035, 6.238, 5.656], [5.02, 2.65, 5.66], [1.251, 1.793, 5.678], [2.504, 2.676, 5.694], [2.522, 6.205, 5.686], [1.257, 5.355, 5.686], [2.53, 0.088, 6.816], [3.768, 0.897, 6.841], [1.231, 4.39, 6.849], [5.023, 3.567, 6.853], [5.023, 0.037, 6.9], [3.779, 4.43, 6.93], [1.297, 0.858, 6.926], [2.483, 3.579, 6.992], [4.367, 5.877, 8.309], [2.736, 1.426, 8.699], [0.839, 3.642, 8.841], [1.876, 6.049, 9.6], [0.449, 1.243, 10.135], [3.179, 3.631, 10.231], [4.328, 6.042, 10.904], [3.01, 1.3, 11.576], [0.608, 3.643, 11.624], [1.822, 6.033, 12.277], [3.092, 3.685, 13.012], [0.554, 1.261, 13.016], [4.336, 6.038, 13.757], [0.537, 3.653, 14.432], [3.113, 1.293, 14.438], [1.815, 6.049, 15.145], [3.105, 3.657, 15.798], [0.539, 1.289, 15.837], [4.342, 6.046, 16.485], [0.549, 3.654, 17.218], [3.076, 1.292, 17.272], [1.804, 6.042, 18.04]]}, "structure_relaxed_in_r2scan": {"lattice_angstrom": [[5.035, 0.0, 0.0], [0.0, 7.121, 0.0], [-0.694, -2.117, 30.283]], "species": ["Ge", "Ge", "Ta", "Ge", "Ge", "Ta", "Ge", "Ta", "Ta", "C", "C", "C", "C", "C", "C", "C", "C", "C", "C", "C", "C", "C", "C", "C", "C", "C", "C", "C", "C", "C", "C", "C", "C", "C", "C", "C", "C", "C", "C", "C", "C", "C", "C", "C", "C", "C", "C", "C", "C", "C", "C", "C", "C", "C", "C", "C", "C", "C", "C", "C", "C", "C", "C", "C", "C", "C", "C", "C", "C", "C", "C", "C", "C", "C", "C", "C", "C", "C", "C", "C", "C", "C", "C", "C", "C", "C", "C", "C", "C", "C", "C", "C", "C", "C", "C", "C", "C", "C", "C", "C", "C", "C", "C", "C", "C", "Ge", "Ta", "Ta", "Ge", "Ge", "Ge", "Ta", "Ge", "Ge", "Ge", "Ta", "Ta", "Ge", "Ge", "Ge", "Ta", "Ge", "Ge", "Ge", "Ta", "Ta", "Ge"], "cartesian_positions_angstrom": [[3.854, 5.712, -11.652], [1.434, 3.287, -11.493], [0.162, 0.923, -11.004], [1.411, 5.658, -10.362], [3.846, 3.443, -10.131], [3.781, 5.804, -8.861], [3.565, 1.299, -8.877], [1.354, 3.364, -8.647], [1.214, 0.123, -8.429], [3.785, 1.909, -6.962], [1.257, 5.254, -6.912], [2.504, 6.146, -6.912], [1.255, 1.844, -6.934], [0.001, 6.152, -6.904], [0.025, 2.698, -6.874], [2.5, 2.705, -6.862], [3.77, 5.317, -6.855], [3.778, 0.899, -5.716], [2.521, 0.01, -5.708], [5.031, 0.008, -5.7], [1.259, 0.874, -5.677], [0.007, 3.574, -5.65], [3.775, 4.432, -5.65], [1.259, 4.438, -5.631], [2.511, 3.568, -5.638], [5.033, 6.24, -4.409], [2.525, 6.239, -4.412], [3.779, 1.78, -4.417], [1.26, 5.356, -4.402], [1.258, 1.777, -4.412], [0.002, 2.668, -4.404], [3.78, 5.347, -4.403], [2.517, 2.664, -4.398], [0.0, 0.0, -3.147], [3.777, 4.451, -3.147], [0.0, 3.561, -3.147], [3.777, 0.89, -3.147], [2.518, 0.0, -3.147], [1.259, 4.451, -3.147], [2.518, 3.561, -3.147], [1.259, 0.89, -3.147], [1.259, 1.78, -1.888], [0.0, 6.231, -1.888], [1.259, 5.341, -1.888], [0.0, 2.67, -1.888], [3.777, 1.78, -1.888], [2.518, 6.231, -1.888], [3.777, 5.341, -1.888], [2.518, 2.67, -1.888], [2.518, 3.561, -0.629], [1.259, 0.89, -0.629], [2.518, 0.0, -0.629], [1.259, 4.451, -0.629], [0.0, 3.561, -0.629], [3.777, 0.89, -0.629], [0.0, 0.0, -0.629], [3.777, 4.451, -0.629], [3.777, 5.341, 0.629], [2.518, 2.67, 0.629], [3.777, 1.78, 0.629], [2.518, 6.231, 0.629], [1.259, 5.341, 0.629], [0.0, 2.67, 0.629], [1.259, 1.78, 0.629], [0.0, 6.231, 0.629], [0.0, 0.0, 1.888], [3.777, 4.451, 1.888], [0.0, 3.561, 1.888], [3.777, 0.89, 1.888], [2.518, 0.0, 1.888], [1.259, 4.451, 1.888], [2.518, 3.561, 1.888], [1.259, 0.89, 1.888], [1.259, 1.78, 3.147], [0.0, 6.231, 3.147], [1.259, 5.341, 3.147], [0.0, 2.67, 3.147], [3.777, 1.78, 3.147], [2.518, 6.231, 3.147], [3.777, 5.341, 3.147], [2.518, 2.67, 3.147], [5.037, 0.002, 4.402], [3.773, 0.889, 4.398], [3.771, 4.449, 4.403], [2.52, -0.003, 4.415], [5.032, 3.56, 4.402], [1.266, 0.883, 4.406], [1.254, 4.448, 4.408], [2.511, 3.563, 4.414], [3.779, 1.8, 5.653], [3.771, 5.334, 5.662], [5.036, 6.233, 5.652], [5.026, 2.654, 5.664], [1.25, 1.793, 5.682], [2.515, 2.662, 5.687], [2.515, 6.189, 5.695], [1.249, 5.354, 5.686], [2.534, 0.09, 6.827], [3.774, 0.875, 6.842], [1.226, 4.381, 6.852], [5.022, 3.574, 6.844], [5.03, 0.026, 6.9], [3.782, 4.436, 6.91], [1.289, 0.848, 6.894], [2.499, 3.586, 6.947], [4.505, 5.783, 8.291], [2.869, 1.419, 8.758], [0.93, 3.415, 8.812], [1.99, 5.959, 9.57], [0.55, 1.121, 10.127], [3.268, 3.591, 10.227], [4.453, 5.933, 10.936], [3.093, 1.223, 11.559], [0.758, 3.527, 11.573], [1.919, 5.948, 12.281], [3.202, 3.588, 13.016], [0.658, 1.187, 13.01], [4.447, 5.938, 13.763], [0.657, 3.562, 14.43], [3.205, 1.208, 14.436], [1.943, 5.942, 15.168], [3.217, 3.555, 15.81], [0.65, 1.185, 15.84], [4.458, 5.949, 16.516], [0.648, 3.549, 17.244], [3.208, 1.2, 17.297], [1.945, 5.937, 18.052]]}}], "notes_on_the_results": {"notes": ["the search could add or remove atoms at the chemical potentials given, as if from a reservoir, and the interface energy includes what that gained; had the two crystals been their only source, with pure elements left over, the same cells would give 3.67 J/m², or less if those elements reacted in turn"]}, "run_times": ["structure search with the learned potential PET-MAD (127 atoms): 650 s on 16 vCPUs (AMD EPYC).", "r²SCAN relaxation in our DFT code (127 atoms): 198 s on 16 vCPUs (AMD EPYC).", "r²SCAN single point in our DFT code (127 atoms): 350 s on 16 vCPUs (Intel Xeon)."]}